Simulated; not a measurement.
{"formula": "MoS2", "space_group": "P6_3/mmc", "property": "point defect", "of": {"defect": "Bi on S's site"}, "method": {"name": "HSE06 supercell at one k-point, with the atoms relaxed from where r²SCAN+rVV10 left them after a search in PBEsol, and corrected for its size, with r²SCAN+rVV10's changes of energy in a larger supercell of 114 atoms", "program": "VASP 6.6.1, with our DFT code for the band gap and the permittivities, and pydefect 0.10.1 for the correction", "known_error": "This sort of defect wasn't checked systematically, but donors' levels deeper than 0.1 eV were 0.3 eV from measured ones on average, and anion vacancies' 0.5 eV; those tests had no larger supercell and no relaxation in the hybrid. This method failed a later check on impurities of many sorts, though it would have passed without the cases in Ge. It missed 11 of 52 measured levels, and we allowed at most a fifth. With each missed one put at a band edge, it was off by 17% of the gap on average, and a guess of mid-gap by 24%. That leaves out 54 more, which it hadn't settled or hadn't been run for. Of the 33 in hosts other than Ge it missed 2, and was off by 9%, against that guess's 24%."}, "notes": ["Charges from +3 to −1 were calculated, in a supercell of 54 atoms whose images lie 9.5 Å apart. There, at one mean-value k-point, away from Γ, VASP relaxed 18 defect structures with PBEsol, and then, with r²SCAN+rVV10, the best at each charge that the defect held. A relaxation stops, often at its first step in the second functional, once it is predicted to gain under 4 meV more in the first or 8 meV in the second, and that gain is counted. One that runs out of steps may have up to 50 meV left. The size correction (after Kumagai and Oba) uses a static permittivity of 5.8 to 14.8 by axis.", "Spin–orbit coupling is left out, and could move a level in the 6p shell of Bi by half an eV or more, though hardly one in its 6s shell.", "Only the nearest neighbours are listed, so longer bonds may be left out."], "caution": "The crystal's structure or ground state is in some doubt; see the notes after the results.", "values": {"host_band_gap_eV": 1.45, "stable_charges": [0, -1], "transition_levels": [{"charges": "0/-1", "above_valence_band_eV": 0.25, "below_conduction_band_eV": 1.21}], "capture_of_a_carrier": {"charge_before": 0, "captures": "electron", "zero_phonon_line_eV": 1.21, "relaxation_energy_eV": 0.09, "mean_phonon_energy_meV": 25, "huang_rhys_factor": 3.5, "classical_barrier_to_nonradiative_capture_eV": 3.52, "emission_peak_if_radiative_eV": 1.12, "emission_width_at_300_K_eV": 0.17}}, "structure": {"cell": {"a": 3.173, "c": 12.435}, "sites": [["Mo", "2c", "1/3", "2/3", 0.25], ["S", "4f", "1/3", "2/3", 0.6249]], "relaxed_in": "r²SCAN+rVV10", "starting_structure": "a measured one from the Crystallography Open Database"}, "ground_state": {"method": "r²SCAN+rVV10", "program": "our DFT code", "energy_above_hull_meV_per_atom": 0, "magnetic_order": "none"}, "notes_on_the_results": {"notes": ["VASP then relaxed the perfect cell and three of the defect's structures in HSE06, on the same lattice but without dispersion forces. The perfect cell's atoms moved by up to 0.02 Å, which gained 0.19 eV, and the defect's structures were given the same moves beforehand. The valence-band top is the perfect cell's highest level, moved by r²SCAN's step from its k-point to the true top. The gap of 1.45 eV is HSE06's by our DFT code on r²SCAN's structure, less the 0.02 eV by which relaxing narrowed it at the cell's k-point.", "With r²SCAN+rVV10, VASP also relaxed the states that are stable or nearly so in a larger supercell, of 114 atoms whose images lie 13.8 Å apart, and corrected them likewise. That changed their energies by +0.05 eV at +1, +0.03 eV at 0 and −0.06 eV at −1. HSE06 wasn't run in that cell, and its energies at those charges are given the same changes.", "As the Fermi level rises through the gap, the defect's charge goes from 0 to −1. (0/−1) lies 0.25 eV above the valence-band top and 1.21 eV below the conduction-band bottom. No positive state was found to be stable in the gap (though the crossing (+1/0) lies only 0.14 eV inside the valence band).", "Counting from the valence-band top, the study from r²SCAN+rVV10's energies, in HSE06's gap of 1.47 eV on r²SCAN's structure, has (0/−1) at 0.33 eV.", "At a charge of −1, it has 3 Mo at 2.78 Å and 9 S at 3.21 to 3.32 Å, where S had 3 Mo at 2.39 Å and 6 S at 3.17 Å, and lies 0.4 Å off the site. At a charge of 0, with one unpaired electron and 65% of the atoms' spin on two Mo and one Bi, it has 3 Mo at 2.81 to 2.86 Å and 9 S at 3.21 to 3.26 Å, where S had 3 Mo at 2.39 Å and 6 S at 3.17 Å, and lies 0.5 Å off the site.", "The defect's own relaxation in HSE06 gained 0.01 eV at +1, 0.00 eV at 0 and 0.01 eV at −1.", "At a charge of 0 the defect can capture an electron from the conduction-band bottom, which frees 1.21 eV. The atoms then move, by 1.5 amu^½ Å in mass-weighted distance, and give 0.09 eV to phonons, so the emission peaks at 1.12 eV. By the forces that set off that motion, the phonons' mean energy is 25 meV, and so the Huang–Rhys factor is 3.5. That makes the band 0.11 eV wide at half its height in the cold, and 0.17 eV at 300 K. The two states' parabolas cross 3.5 eV up, which is the classical barrier to capture without light. Any error in HSE06's gap passes into these energies. Stiff modes rule the phonons' mean energy, so the Huang–Rhys factor is a lower bound. In our one test, HSE06 put the emission of C in GaN 0.6 eV too low.", "The functionals r²SCAN+rVV10, HSE06 and DD-RSH-CAM agree that this defect can turn negative (an acceptor level), and that it is stable at a charge of 0 and −1. A level counts here however deep it is, and needn't dope the crystal. The one level that can be compared is (0/−1): r²SCAN+rVV10, HSE06 and DD-RSH-CAM put it 22%, 17% and 18% of the way up their gaps, and differ by 5% of the gap. These results aren't independent: each hybrid starts from r²SCAN+rVV10's structures and spins and tries no other charge, and r²SCAN+rVV10 takes HSE06's band edges.", "The remaining notes are on the crystal's structure and ground state.", "At its size, the gap in r²SCAN+rVV10 is typically 20 to 40% too narrow, by our tests, and can be under half the real one."]}, "run_times": {"this_property": ["Our DFT code, r²SCAN single point, 2 runs (6 atoms): 4 s (98 k-points) and 9 s (432 k-points) on 4 vCPUs (Intel Xeon).", "Our DFT code, r²SCAN single point with band energies, 4 runs (6 atoms): from 7 s (98 k-points, bands at 8 k-points) to 11 s (98 k-points, bands at 79 k-points) on 4 vCPUs (Intel Xeon), summing to 34 s.", "Our DFT code, HSE06 single point with band energies (6 atoms, 243 k-points, bands at 4 k-points): 47 s on 16 vCPUs (Intel Xeon).", "Our DFT code, r²SCAN DFPT Γ-point phonons, permittivity and Born charges with their ground state (6 atoms, 243 k-points, further k-points of its own for the field's response): 12 s on 16 vCPUs (Intel Xeon).", "pydefect, finite-size charge corrections, 29 runs: 2 to 3 s each on 4 vCPUs (AMD EPYC), summing to 67 s.", "Its runs, timed or not, include those on the perfect crystal, and the semilocal search for the defect's structures."]}}